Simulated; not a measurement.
{"formula": "SrPd5Ag7", "space_group": "Imm2", "property": "relaxed structure and formation energy", "method": {"name": "r²SCAN", "program": "dft", "known_error": "On alloys and other crystals with few anions or none in our tests, it missed measured formation enthalpies by 0.05 eV per atom and volumes by 1.5% on average. Its competing phases and elements may have used any of our builds. Put on one zero, their energies agreed within 0.13 meV per atom in nine of ten, but about one magnetic run in fifty ended in another state."}, "notes": ["A learned potential took the relaxation's first steps, and DFT finished it. No distortion of lower symmetry was looked for, except any that an order of spins or orbitals brings, so the crystal may be unstable against one.", "The hull is built from a list of measured and predicted phases of these elements, in the same method. Most of those were relaxed by a learned potential and then loosely by DFT, which in a few left the potential's cell as it was.", "In our tests the cohesive energies of 22 transition metals missed by 0.4 eV per atom on average, and a compound carries its elements' errors in proportion.", "The states at the Fermi level are averaged over about 0.1 eV.", "A label such as Pd1 counts that element's sites, in the structure's order.", "The formation energy is relative to fcc Sr (ferromagnetic in r²SCAN, unlike the real metal; the moments lower that metal by about 8 meV per Sr atom), fcc Pd (ferromagnetic in r²SCAN, unlike the real metal; the moments lower that metal by about 10 meV per Pd atom) and fcc Ag.", "Our list of phases has no other structure of this formula, so none was compared."], "structure": {"cell": {"a": 5.406, "b": 9.332, "c": 9.316}, "sites": [["Sr", "2a", 0, 0, 0], ["Pd", "2b", 0, 0.5, 0.2837], ["Pd", "8e", 0.2497, 0.2488, 0.7584], ["Ag", "2a", 0, 0, 0.3546], ["Ag", "2a", 0, 0, 0.6564], ["Ag", "2b", 0, 0.5, 0.7317], ["Ag", "4d", 0, 0.2817, 0.5076], ["Ag", "4d", 0, 0.3515, 0.0102]], "relaxed_in": "r²SCAN", "before_relaxation": {"source": "a calculated one from the Alexandria database", "space_group": "Imm2", "cell": {"a": 5.488, "b": 9.412, "c": 9.418}, "sites": [["Sr", "2a", 0, 0, 0], ["Pd", "2b", 0, 0.5, 0.2827], ["Pd", "8e", 0.2495, 0.2482, 0.7589], ["Ag", "2a", 0, 0, 0.3537], ["Ag", "2a", 0, 0, 0.6569], ["Ag", "2b", 0, 0.5, 0.7325], ["Ag", "4d", 0, 0.283, 0.508], ["Ag", "4d", 0, 0.3506, 0.0101]]}}, "values": {"formation_energy_eV_per_atom": -0.194, "energy_above_hull_meV_per_atom": 23, "cohesive_energy_eV_per_atom": 3.45, "band_gap_eV": 0.0, "states_at_fermi_level_per_eV_per_atom": 0.32, "unenhanced_sommerfeld_coefficient_mJ_per_K2_per_mol_of_atoms": 0.77, "density_g_per_cm3": 9.71, "volume_Å3_per_atom": 18.08, "magnetic_order": "none", "dimensions_of_bonding": 3, "is_polar": true, "nearest_neighbours_Å": {"Pd–Ag": 2.7, "Pd–Pd": 2.7, "Ag–Ag": 2.77, "Sr–Ag": 3.2}, "neighbours": {"Sr": "10 Ag at 3.20 to 3.46 Å and 10 Pd (2 at 3.37, 4 at 3.50 and 4 at 3.62 Å)", "Pd1": "4 Pd at 2.70 Å, 6 Ag (2 at 2.90, 2 at 2.92 and 2 at 2.95 Å) and 2 Sr at 3.37 Å [distorted icosahedron]", "Pd2": "3 Pd (2 at 2.70 and 1 at 2.71 Å), 7 Ag at 2.70 to 2.87 Å and 2 Sr at 3.50 and 3.62 Å [icosahedron]", "Ag1": "9 Ag (5 at 2.81 to 2.99 and 4 at 3.37 Å), 4 Pd at 2.85 Å and 1 Sr at 3.30 Å", "Ag2": "7 Ag (1 at 2.81, 2 at 2.97 and 4 at 3.33 Å), 6 Pd (4 at 2.85 and 2 at 2.95 Å) and 1 Sr at 3.20 Å", "Ag3": "4 Pd at 2.72 Å, 6 Ag (2 at 2.92 and 4 at 2.94 Å) and 2 Sr at 3.46 Å [distorted icosahedron]", "Ag4": "5 Pd (2 at 2.70, 2 at 2.72 and 1 at 2.92 Å), 5 Ag at 2.92 to 2.99 Å and 2 Sr at 3.39 Å [distorted icosahedron]", "Ag5": "8 Ag at 2.77 to 3.37 Å, 5 Pd (2 at 2.84, 2 at 2.87 and 1 at 2.90 Å) and 1 Sr at 3.28 Å"}, "lowest_mixture_of_other_formulas": [{"formula": "PdAg3", "space_group": "P4/mmm", "share_of_atoms": 0.692, "formation_energy_eV_per_atom": -0.075, "structure_is_by_analogy": true}, {"formula": "SrPd3", "space_group": "R-3m", "share_of_atoms": 0.192, "formation_energy_eV_per_atom": -0.54, "structure_is_from": "Alexandria"}, {"formula": "Sr3Pd7Ag2", "space_group": "R-3m", "share_of_atoms": 0.115, "formation_energy_eV_per_atom": -0.537, "structure_is_from": "Alexandria"}], "energy_above_that_mixture_meV_per_atom": 23}, "notes_on_the_results": {"notes": ["No lower state came from starting with parallel spins."]}, "run_times": {"relaxation_and_ground_state": ["The learned potential PET-MAD, first guess at the structure, which DFT may not use (13 atoms): 14 s on 4 vCPUs (AMD EPYC).", "r²SCAN single point, 4 runs (13 atoms): from 19 s (45 k-points, spin-polarised) to 58 s (160 k-points, spin-polarised, light settings) on 4 vCPUs, summing to 2.5 min.", "r²SCAN single point (13 atoms, 384 k-points): 22 s on 16 vCPUs (AMD EPYC).", "r²SCAN relaxation (13 atoms, 160 k-points, 4 steps): 18 s on 16 vCPUs (AMD EPYC).", "r²SCAN single point with band energies (13 atoms, 180 k-points, bands at 145 k-points): 18 s on 16 vCPUs (AMD EPYC).", "Together these used 26 vCPU-minutes."]}}